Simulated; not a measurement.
{"formula": "Rb2AcOsO6", "space_group": "Fm-3m", "property": "magnetic ground state among collinear orders", "method": {"name": "r²SCAN", "program": "dft", "known_error": "On oxides and halides that come out as metals without a U in our tests, it told rightly whether a magnet has a net moment or is an antiferromagnet in 25 of 44, and gave moments to 32 of 38 that have no magnetic order."}, "notes": ["The moments are spins alone, and a site's is that within a sphere whose radius is about 0.4 of its atom's shortest bond. That holds only a third to three quarters of a 4d or 5d ion's spin.", "The values with spin–orbit coupling rest on a further run, with no atom moved and the spins started along c. All the others leave it out.", "The polarisation is averaged over about 0.1 eV.", "Without a U, r²SCAN can turn an insulating oxide or halide with moments into a metal.", "The magnetic orders were compared without spin–orbit coupling, which is strong on Os, and can change which is lowest.", "r²SCAN can give a metal moments that are too large, or that the real one lacks, and can choose the wrong order."], "caution": "Some of these results are doubtful; see the notes after them.", "structure": {"cell": {"a": 8.712}, "sites": [["Rb", "8c", 0.25, 0.25, 0.25], ["Ac", "4a", 0, 0, 0], ["Os", "4b", 0.5, 0.5, 0.5], ["O", "24e", 0.2838, 0, 0]], "relaxed_in": "r²SCAN", "starting_structure": "a calculated one from the Alexandria database"}, "values": {"magnetic_order": "ferromagnetic", "kind_of_order_is_decided_in_this_method": true, "net_moment_μB_per_formula_unit": 0.98, "magnetisation_T": 0.069, "site_moments_μB": {"Os": 0.43}, "spin_polarisation_at_fermi_level_percent": 88, "with_spin_orbit": {"sizes_of_spin_moments_μB": {"Os": 0.36}, "net_spin_moment_μB_per_formula_unit": 0.83}, "without_it_on_the_same_k_points": {"sizes_of_spin_moments_μB": {"Os": 0.4}, "net_spin_moment_μB_per_formula_unit": 0.92}, "list_of_orders": [{"order": "parallel spins", "energy_meV_per_magnetic_atom": 0}, {"order": "spins opposed in half of the Os–Os pairs at 6.16 Å (0.3 μB on Os)", "energy_meV_per_magnetic_atom": 5.4}, {"order": "spins opposed in 7/12 of the Os–Os pairs at 6.16 Å (0.3 μB on Os)", "energy_meV_per_magnetic_atom": 14.6}, {"order": "spins opposed in 2/3 of the Os–Os pairs at 6.16 Å (0.2 μB on Os)", "energy_meV_per_magnetic_atom": 20}]}, "ground_state": {"method": "r²SCAN", "program": "dft", "energy_above_hull_meV_per_atom": 16}, "notes_on_the_results": {"notes": ["By their coarse meshes of k-points, the list's energies can be several meV off.", "This is the lowest state found from nine collinear starts. The list's distances and energies, per Os, are from rougher runs with fewer k-points, on the structure relaxed from parallel spins. With the full k-points, and relaxed only where that promised a gain, the best other state lies 6.6 meV per Os higher. The list leaves out the state without moments, which lies at +24.", "The Os ions lie on a symmetry axis and, by a rough count from the net moment, may have their d level partly filled. Uniform strains that split it led to no clearly lower state, but no run started from a Jahn–Teller distortion that alternates from ion to ion. So r²SCAN could have missed a gap that needs such a distortion, or an order of the orbitals or charges.", "The minority spin has a gap of 1.52 eV, with the Fermi level within 0.05 eV of its upper edge."]}}